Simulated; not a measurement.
{"material": "amorphous SiO₂/largely crystalline HfO₂ with an oxide layer of 75% Lu and 25% Be", "family": "dipole layers between amorphous silica and largely crystalline hafnia", "design": {"dopant": "Lu", "codopant": "Be", "share": 25}, "added_cations_1e14_per_cm2": {"Be": 1.81, "Lu": 5.44}, "method": "Learned potentials made this structure. NEP89 quenched the two films, and PET-MAD relaxed them, and then, with every mass set to 25 u, melted the middle of the stack at 5000 K, held it at 3200 K for 4.5 ps, cooled it to 1400 K in 9 ps and then to 100 K, and relaxed it. r²SCAN at 500 eV (PAW, Γ point, dipole correction) then relaxed it for up to 12 steps, towards 0.12 eV/Å. Atoms tagged 0 stayed where the potentials put them, and those tagged 2 moved as one body. The undoped stacks' and crystalline oxides' values were calculated beforehand in the DFT code, with the same PAW files. A threshold shift is the vacuum step of a blank, which is the same stack with a layer of HfO₂, less this stack's.", "check_against_measurements": "This method missed its check: for six elements, differences between mean shifts were 0.32 V off, where 0.25 was allowed and predicting no change gives 0.44. That supports a large change's direction, and not its size. The other quantities are unchecked. No measured shift was compared for Be. No measured shift was compared for Lu.", "limits": "There is no silicon channel, gate metal or fixed charge, and the layer was put at the interface by hand. The potentials have no explicit long-range electrostatics. PET-MAD's energies favour large dipoles more than r²SCAN's do, so it probably exaggerates differences between layers. The slab's free faces can set its gap. The melt's height is fixed by an assumed volume for each oxide, which the added thickness mostly repeats.", "note": "This is one small glass. Its step scatters from glass to glass by 0.6 to 1.2 V, depending on the layer, so only the mean of many is a prediction. A state's shares are as the DFT code divides it among the atoms, and another division would give other shares.", "zero_of_the_shifts": "The blank only adds HfO₂ to HfO₂, which should shift nothing, yet its vacuum step lies 0.26 ± 0.05 V from that of the stack with no layer, for an unknown cause. So the zero of these shifts is unsure by about that much, and those from the blank were mostly more negative than the measured ones. This layer's mean shift is negative from the blank and positive from the stack with no layer, so the calculation doesn't show which way it moves a threshold.", "threshold_shift_of_all_cells_V": {"mean": -0.246, "standard_error": 0.077, "cells": 128, "mean_from_the_stack_with_no_layer": 0.019}, "r2SCAN": {"vacuum_step_hafnia_less_silica_eV": -1.46, "slab_gap_eV": 4.036, "highest_filled_state_shares": {"Si": 0.0, "O": 0.94, "Hf": 0.04, "Lu": 0.01, "Be": 0.0}, "lowest_empty_state_shares": {"Si": 0.02, "O": 0.47, "Hf": 0.4, "Lu": 0.09, "Be": 0.02}, "threshold_shift_V": -0.145, "largest_force_left_eV_per_angstrom": 0.099, "dopants": {"Be": {"effective_coordination_number": 3.13, "oxygen_bond_angstrom": 1.612, "share_of_its_oxygens_on_Si": 0.5, "share_of_its_oxygens_on_Hf": 0.67}, "Lu": {"effective_coordination_number": 5.24, "oxygen_bond_angstrom": 2.217, "share_of_its_oxygens_on_Si": 0.43, "share_of_its_oxygens_on_Hf": 0.68}}, "Si_O_Si_bridges": 41, "oxygens_on_one_Si": 14, "O_O_bonds": 0}, "structure_from_the_learned_potentials": {"cell_angstrom": [10.5, 10.5, 29.0], "elements": "Si Si O O Si O O Si O Si Si Si O O O O Si Si O O O O Si O O O O O Si O Si O O O O O Si O Si O Si O O O O O O O O O Si O Si Si Si Si O Si O O O O O Si Si O O O O O O Si O Hf O Hf O O O O O O O O O Hf O Hf Hf O O O O O O Hf Hf O Hf Hf O O O O O O Hf Hf O Hf Hf Hf O O Hf O Hf O O Hf O Hf O O Hf Hf O Hf O O O O O O Hf O O O O Hf O Hf O O Lu O Be O O O O O Lu O O O O O Be Lu Lu Lu Lu", "tags": "0110000100011010001011010101101001010110101110000001011100011110110101012221211111212112122112121111211222211121222122222222121122211122112211111111111111111111111", "positions_angstrom": [[4.136, 7.156, 6.628], [6.862, 2.293, 14.674], [8.505, 9.425, 11.627], [8.192, 3.64, 8.946], [0.783, 10.255, 6.28], [3.46, 0.611, 9.312], [5.888, 6.121, 8.846], [2.81, 6.585, 10.999], [10.328, 5.417, 8.224], [1.398, 2.364, 6.773], [1.23, 7.497, 6.199], [2.823, 0.903, 16.319], [8.493, 2.411, 14.624], [1.045, 3.868, 6.349], [3.326, 2.742, 10.582], [9.166, 0.664, 9.145], [3.33, 0.616, 7.704], [4.938, 7.411, 9.243], [6.18, 9.018, 13.165], [4.761, 0.127, 7.165], [4.446, 2.888, 12.898], [6.439, 1.986, 10.896], [5.347, 4.935, 7.824], [4.141, 0.656, 11.747], [4.253, 4.158, 8.733], [1.425, 1.607, 16.835], [7.31, 9.97, 7.381], [1.483, 6.592, 10.085], [9.28, 7.984, 11.349], [4.71, 5.647, 6.508], [7.298, 3.426, 10.541], [0.608, 2.029, 8.154], [0.932, 1.259, 5.644], [1.324, 0.819, 10.494], [3.703, 7.352, 8.187], [3.38, 5.102, 11.099], [5.804, 9.42, 7.449], [5.854, 4.293, 10.694], [7.72, 8.824, 12.971], [8.168, 1.87, 6.999], [0.034, 1.508, 9.629], [9.794, 10.191, 6.876], [6.239, 3.789, 14.8], [4.145, 1.466, 17.154], [1.798, 2.184, 12.878], [0.265, 6.257, 5.755], [1.03, 7.616, 7.828], [5.348, 8.243, 6.381], [2.071, 10.156, 7.298], [5.714, 8.797, 8.953], [7.937, 3.423, 7.372], [10.022, 2.522, 10.747], [8.584, 0.428, 7.623], [2.93, 1.186, 10.679], [4.258, 4.02, 10.326], [3.055, 2.79, 13.75], [6.418, 3.913, 7.196], [10.377, 4.962, 6.662], [2.784, 7.264, 5.771], [4.185, 7.474, 10.664], [0.135, 7.969, 12.153], [8.102, 3.896, 11.904], [6.397, 1.399, 13.381], [0.256, 6.779, 8.993], [5.373, 1.689, 12.156], [8.103, 7.22, 12.346], [2.973, 2.084, 7.075], [9.507, 7.449, 9.822], [0.846, 8.879, 5.428], [2.656, 7.083, 12.502], [8.918, 4.305, 6.418], [5.735, 0.856, 17.214], [3.495, 0.208, 23.507], [10.115, 7.205, 22.044], [5.981, 1.956, 21.744], [6.601, 5.472, 19.487], [5.979, 5.455, 21.751], [2.219, 0.891, 19.354], [10.381, 3.706, 19.897], [7.97, 6.232, 15.224], [8.837, 8.66, 17.334], [0.874, 8.98, 18.692], [0.73, 8.954, 21.752], [2.968, 4.115, 14.709], [0.728, 5.456, 21.757], [1.326, 7.984, 13.75], [9.874, 7.115, 19.916], [2.202, 1.956, 23.136], [5.801, 8.864, 19.14], [8.744, 3.704, 23.512], [8.704, 1.961, 21.548], [7.48, 10.191, 19.456], [0.206, 6.47, 17.151], [3.457, 1.963, 21.552], [9.939, 0.488, 19.872], [10.115, 3.706, 22.041], [10.118, 2.308, 15.958], [0.355, 8.864, 15.389], [9.331, 7.454, 15.859], [8.087, 1.772, 19.431], [5.98, 8.955, 21.748], [5.418, 5.388, 17.815], [0.301, 6.366, 14.623], [3.456, 8.954, 21.555], [3.493, 3.705, 23.51], [8.702, 5.454, 21.555], [2.201, 5.454, 23.14], [2.485, 9.456, 19.72], [2.492, 3.531, 18.962], [9.19, 8.975, 19.216], [2.201, 8.954, 23.139], [0.818, 2.244, 18.843], [8.744, 0.208, 23.502], [8.742, 7.205, 23.514], [7.45, 8.954, 23.136], [2.917, 7.407, 15.048], [10.118, 0.206, 22.035], [6.302, 3.704, 23.562], [3.452, 5.454, 21.554], [7.452, 1.956, 23.132], [3.492, 7.204, 23.509], [4.868, 0.206, 22.037], [6.305, 0.207, 23.562], [1.052, 3.704, 23.568], [3.594, 5.347, 19.02], [7.45, 5.454, 23.139], [1.95, 6.408, 19.362], [1.268, 5.051, 15.765], [1.055, 0.206, 23.562], [1.052, 7.207, 23.572], [6.302, 7.206, 23.564], [3.648, 8.528, 18.491], [4.658, 10.47, 19.976], [8.663, 9.108, 14.293], [4.864, 3.705, 22.036], [8.704, 8.952, 21.554], [7.671, 3.809, 19.413], [9.322, 1.87, 17.798], [0.73, 1.957, 21.748], [4.865, 7.203, 22.038], [2.898, 5.591, 17.0], [0.253, 5.587, 19.032], [7.3, 7.42, 19.222], [4.918, 6.913, 19.948], [4.336, 8.09, 13.515], [0.281, 3.636, 14.622], [9.976, 9.918, 14.67], [5.343, 6.306, 13.967], [6.52, 1.349, 15.924], [3.025, 1.451, 14.772], [4.928, 3.987, 19.953], [0.096, 0.838, 14.388], [4.099, 2.044, 19.382], [6.217, 1.746, 18.483], [2.796, 9.86, 16.317], [2.174, 9.75, 13.401], [0.344, 3.899, 17.23], [5.778, 9.771, 17.357], [1.725, 0.674, 13.752], [9.992, 2.62, 12.804], [7.202, 5.427, 13.495], [2.091, 8.03, 17.025], [4.707, 5.235, 15.685]]}, "structure_after_r2SCAN": {"cell_angstrom": [10.5, 10.5, 29.0], "elements": "Si Si O O Si O O Si O Si Si Si O O O O Si Si O O O O Si O O O O O Si O Si O O O O O Si O Si O Si O O O O O O O O O Si O Si Si Si Si O Si O O O O O Si Si O O O O O O Si O Hf O Hf O O O O O O O O O Hf O Hf Hf O O O O O O Hf Hf O Hf Hf O O O O O O Hf Hf O Hf Hf Hf O O Hf O Hf O O Hf O Hf O O Hf Hf O Hf O O O O O O Hf O O O O Hf O Hf O O Lu O Be O O O O O Lu O O O O O Be Lu Lu Lu Lu", "tags": "0110000100011010001011010101101001010110101110000001011100011110110101012221211111212112122112121111211222211121222122222222121122211122112211111111111111111111111", "positions_angstrom": [[4.136, 7.156, 6.628], [6.805, 2.285, 14.546], [8.387, 9.449, 11.485], [8.192, 3.64, 8.946], [0.783, 10.255, 6.28], [3.46, 0.611, 9.312], [5.888, 6.121, 8.846], [2.802, 6.557, 10.96], [10.328, 5.417, 8.224], [1.398, 2.364, 6.773], [1.23, 7.497, 6.199], [2.736, 0.845, 16.166], [8.428, 2.429, 14.545], [1.045, 3.868, 6.349], [3.284, 2.728, 10.53], [9.166, 0.664, 9.145], [3.33, 0.616, 7.704], [4.938, 7.411, 9.243], [6.079, 9.051, 13.036], [4.761, 0.127, 7.165], [4.429, 2.849, 12.796], [6.385, 1.969, 10.752], [5.347, 4.935, 7.824], [4.115, 0.616, 11.699], [4.253, 4.158, 8.733], [1.355, 1.569, 16.686], [7.31, 9.97, 7.381], [1.461, 6.559, 10.078], [9.186, 8.02, 11.239], [4.71, 5.647, 6.508], [7.263, 3.407, 10.476], [0.608, 2.029, 8.154], [0.932, 1.259, 5.644], [1.293, 0.75, 10.45], [3.703, 7.352, 8.187], [3.362, 5.078, 11.101], [5.804, 9.42, 7.449], [5.835, 4.293, 10.705], [7.615, 8.849, 12.833], [8.168, 1.87, 6.999], [0.042, 1.494, 9.604], [9.794, 10.191, 6.876], [6.16, 3.769, 14.656], [4.062, 1.382, 17.005], [1.787, 2.123, 12.716], [0.265, 6.257, 5.755], [1.03, 7.616, 7.828], [5.348, 8.243, 6.381], [2.071, 10.156, 7.298], [5.714, 8.797, 8.953], [7.937, 3.423, 7.372], [10.078, 2.575, 10.665], [8.584, 0.428, 7.623], [2.883, 1.171, 10.67], [4.236, 3.998, 10.322], [3.019, 2.744, 13.617], [6.418, 3.913, 7.196], [10.377, 4.962, 6.662], [2.784, 7.264, 5.771], [4.184, 7.448, 10.661], [0.037, 8.04, 12.045], [8.074, 3.841, 11.84], [6.429, 1.399, 13.22], [0.256, 6.779, 8.993], [5.352, 1.656, 12.041], [8.005, 7.243, 12.216], [2.973, 2.084, 7.075], [9.464, 7.452, 9.739], [0.846, 8.879, 5.428], [2.592, 7.081, 12.434], [8.918, 4.305, 6.418], [5.65, 0.777, 17.036], [3.39, 0.112, 23.323], [10.009, 7.11, 21.859], [5.876, 1.86, 21.559], [6.509, 5.383, 19.32], [5.873, 5.359, 21.566], [2.139, 0.792, 19.178], [10.29, 3.61, 19.72], [7.903, 6.174, 15.036], [8.715, 8.572, 17.167], [0.767, 8.896, 18.544], [0.624, 8.858, 21.567], [2.905, 4.09, 14.53], [0.622, 5.361, 21.572], [1.238, 7.994, 13.62], [9.771, 7.004, 19.721], [2.096, 1.861, 22.951], [5.707, 8.782, 18.957], [8.638, 3.609, 23.328], [8.599, 1.865, 21.364], [7.384, 10.098, 19.273], [0.117, 6.43, 16.948], [3.352, 1.867, 21.367], [9.837, 0.409, 19.694], [10.009, 3.61, 21.856], [10.056, 2.31, 15.837], [0.247, 8.854, 15.244], [9.238, 7.419, 15.674], [8.008, 1.688, 19.248], [5.874, 8.859, 21.564], [5.329, 5.319, 17.641], [0.204, 6.351, 14.417], [3.35, 8.858, 21.37], [3.387, 3.609, 23.326], [8.596, 5.359, 21.371], [2.095, 5.359, 22.956], [2.381, 9.367, 19.558], [2.414, 3.43, 18.794], [9.089, 8.869, 19.041], [2.095, 8.858, 22.954], [0.75, 2.148, 18.7], [8.638, 0.112, 23.318], [8.636, 7.11, 23.329], [7.344, 8.858, 22.952], [2.795, 7.32, 14.938], [10.012, 0.11, 21.851], [6.197, 3.608, 23.377], [3.347, 5.359, 21.369], [7.346, 1.861, 22.948], [3.387, 7.109, 23.324], [4.762, 0.11, 21.853], [6.199, 0.112, 23.377], [0.947, 3.608, 23.383], [3.496, 5.258, 18.839], [7.344, 5.358, 22.954], [1.832, 6.291, 19.168], [1.192, 5.053, 15.562], [0.949, 0.111, 23.377], [0.946, 7.112, 23.387], [6.196, 7.11, 23.38], [3.534, 8.439, 18.326], [4.567, 10.376, 19.796], [8.56, 9.125, 14.146], [4.758, 3.609, 21.852], [8.598, 8.856, 21.369], [7.592, 3.738, 19.211], [9.257, 1.816, 17.636], [0.624, 1.862, 21.564], [4.759, 7.108, 21.853], [2.808, 5.507, 16.844], [0.139, 5.483, 18.817], [7.199, 7.341, 19.06], [4.81, 6.821, 19.771], [4.242, 8.125, 13.451], [0.255, 3.608, 14.464], [9.882, 9.917, 14.528], [5.271, 6.34, 13.852], [6.407, 1.29, 15.738], [2.971, 1.424, 14.644], [4.849, 3.906, 19.77], [0.022, 0.822, 14.215], [4.03, 1.958, 19.21], [6.139, 1.654, 18.31], [2.692, 9.801, 16.149], [2.125, 9.737, 13.269], [0.255, 3.89, 17.054], [5.683, 9.689, 17.168], [1.631, 0.648, 13.594], [9.927, 2.614, 12.708], [7.089, 5.413, 13.319], [1.984, 7.96, 16.881], [4.614, 5.224, 15.537]]}, "run_times": ["melt and quench of 2 cells with the learned potential PET-MAD, 64 runs (163 atoms): 2,660 to 5,688 s each on 4 vCPUs (AMD EPYC, Intel Xeon).", "r²SCAN relaxation, 128 runs (163 atoms): 134 to 571 s each on 16 vCPUs (AMD EPYC, Intel Xeon).", "HSE06 single point, 4 runs (163 atoms): 427 to 854 s each on 16 vCPUs (AMD EPYC, Intel Xeon)."]}